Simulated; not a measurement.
{"formula": "CoP2O6", "space_group": "C2/c", "property": "lattice thermal conductivity", "of": {"temperature_K": 600}, "method": {"name": "the phonons' Boltzmann equation with three-phonon, four-phonon and isotope scattering but none by spins, and wave-like tunnelling between branches, on forces from r²SCAN+U", "program": "The DFT code, phono3py 4.13 and FourPhonon 1.3, with our own scripts for the force constants", "known_error": "In our test of r²SCAN near 300 K on 7 crystals with such strongly damped phonons, it was typically a factor of 1.4 from the measured value, and mostly too low. None of those was a metal or a magnet, or held hydrogen."}, "notes": ["The crystal is taken as perfectly ordered, and any mixing of its elements on one kind of site, as in a solid solution, would usually lower the conductivity, and greatly if their masses differ widely.", "The conductivity is a mean over directions, for the perfect lattice as it is at 0 K, whether or not that survives to this temperature.", "The forces are those of the antiferromagnetic state that was calculated, at 0 K. Heat that the spins carry is left out, and so is their scattering of phonons. That scattering would lower the lattice's part, above all where the spins are disordered. In our test at 300 K, MnF₂, MnO and MnTe, and NiO and Fe₂O₃ with a U, came out at 0.7 to 1.4 times their measured conductivities, but Cr₂O₃ at 3.4 times.", "The strongest bonds set the cubic forces' share, which says little of a loosely held atom.", "The carriers' medians are weighted by the heat that each mode carries, and that of the free path needn't be the product of the other two. These medians follow whichever modes still carry the heat, so more scattering can raise them.", "The carriers' speed along a direction is only its part that way, and the figures that name no direction are of the mean.", "Branches are counted from the lowest at each wavevector.", "The phonons' mesh has 450 wavevectors, and a listed mode's share of the heat is that of all its equivalent wavevectors together. The modes nearest Γ also stand for the longer waves that the mesh misses, so their shares, and those of the lowest frequencies, depend on the mesh. The four-phonon rates are sampled at random, so the lifetime and share of a mode that is scattered mostly that way can be far off.", "Tunnelling between branches is in the conductivity, and is left out of the shares of the heat and of the medians.", "An element's sites are numbered in the order in which the structure lists them.", "The heat capacity and the diffusivity too are the vibrations' alone.", "Wavevectors q are in the reciprocal axes of the conventional cell.", "The remaining notes are on the crystal's structure and ground state.", "A crystal with this formula and space group has been made, but this one began from another, predicted structure, and needn't have the same arrangement of atoms.", "In our tests on oxides, the gap in r²SCAN with a U missed measured ones by 0.5 eV on average, and was about as often too wide as too narrow.", "r²SCAN+U can choose the wrong magnetic order, or give one to a crystal that really has none."], "caution": "Some of these results are doubtful; see the notes after them.", "structure": {"cell": {"a": 9.793, "b": 8.872, "c": 4.994, "beta": 108.43}, "sites": [["Co", "4e", 0, 0.1127, 0.25], ["P", "8f", 0.2118, 0.4106, 0.2398], ["O", "8f", 0.15, 0.2571, 0.1921], ["O", "8f", 0.127, 0.0713, 0.6597], ["O", "8f", 0.1467, 0.4946, 0.4565]], "relaxed_in": "r²SCAN+U (U = 2.3 eV on Co)", "starting_structure": "a calculated one from the Alexandria database"}, "values": {"conductivity_W_per_m_K": 2.7, "conductivity_by_axis_W_per_m_K": {"a": 1.9, "b": 1.8, "c": 4.8}, "principal_conductivities_W_per_m_K": [1.6, 1.8, 4.8], "isotopically_pure_conductivity_W_per_m_K": 2.7, "conductivity_in_100_nm_grains_W_per_m_K": 2.5, "conductivity_by_axis_within_one_100_nm_grain_W_per_m_K": {"a": 1.7, "b": 1.6, "c": 4.5}, "frequency_below_which_heat_is_carried_in_100_nm_grains_cm-1": {"50%": 123, "90%": 740}, "percent_of_heat_by_the_lowest_three_branches_in_100_nm_grains": 45, "lattice_thermal_diffusivity_mm2_per_s": 0.89, "isochoric_heat_capacity_MJ_per_m3_K": 3.08, "heat_carriers": {"median_free_path_nm": 3.2, "median_speed_km_per_s": 3.2, "median_lifetime_ps": 1.1, "percent_of_heat_capacity_that_carries_half_the_heat": 2.9}, "heat_carriers_along_the_best_direction": {"median_speed_km_per_s": 2.7, "median_lifetime_ps": 0.65, "percent_of_heat_capacity_that_carries_half_the_heat": 3.9}, "heat_carriers_along_the_worst_direction": {"median_speed_km_per_s": 2.0, "median_lifetime_ps": 3.5, "percent_of_heat_capacity_that_carries_half_the_heat": 0.27}, "frequency_below_which_heat_is_carried_cm-1": {"50%": 101, "90%": 705}, "percent_of_heat_by_frequency_cm-1": {"0 to 100": 50, "100 to 200": 18, "200 to 300": 11, "300 to 400": 4, "400 to 500": 4, "500 to 600": 3, "600 to 700": 0, "700 to 800": 2, "800 to 900": 0, "900 to 1000": 4, "over 1000": 4}, "percent_of_heat_by_branch": {"1": 19, "2": 18, "3": 14, "4": 2, "5": 2, "6": 2, "7 to 54": 43}, "modes_that_carry_the_most_heat": [{"branch": 2, "at": "q = (0, 0, 1/9)", "equivalent_wavevectors": 2, "frequency_cm-1": 30, "speed_km_per_s": 3.8, "lifetime_ps": 20, "percent_of_heat": 2.3}, {"branch": 1, "at": "q = (0, 0, 1/9)", "equivalent_wavevectors": 2, "frequency_cm-1": 29, "speed_km_per_s": 3.9, "lifetime_ps": 19, "percent_of_heat": 2.3}, {"branch": 3, "at": "q = (1/5, 0, 0)", "equivalent_wavevectors": 2, "frequency_cm-1": 48, "speed_km_per_s": 6.3, "lifetime_ps": 7.6, "percent_of_heat": 2.1}, {"branch": 1, "at": "q = (1/5, 1/5, 0)", "equivalent_wavevectors": 4, "frequency_cm-1": 36, "speed_km_per_s": 3.5, "lifetime_ps": 13, "percent_of_heat": 2.1}, {"branch": 3, "at": "q = (0, 1/5, 0)", "equivalent_wavevectors": 2, "frequency_cm-1": 44, "speed_km_per_s": 5.5, "lifetime_ps": 7.8, "percent_of_heat": 1.9}, {"branch": 3, "at": "q = (0, 1/5, 1/9)", "equivalent_wavevectors": 4, "frequency_cm-1": 70, "speed_km_per_s": 5.7, "lifetime_ps": 4.3, "percent_of_heat": 1.9}, {"branch": 1, "at": "q = (1/5, 1/5, −1/9)", "equivalent_wavevectors": 4, "frequency_cm-1": 37, "speed_km_per_s": 2.9, "lifetime_ps": 12, "percent_of_heat": 1.3}, {"branch": 2, "at": "q = (1/5, 1/5, 0)", "equivalent_wavevectors": 4, "frequency_cm-1": 37, "speed_km_per_s": 3.3, "lifetime_ps": 8.6, "percent_of_heat": 1.2}], "heat_capacity_weighted_anharmonic_linewidth_percent_of_frequency": 4.3, "cubic_forces_at_classical_thermal_displacements_percent_of_harmonic": 19, "four_phonon_percent_of_heat_carrying_phonons_scattering": 26, "tunnelling_percent_of_conductivity": 21}, "ground_state": {"method": "r²SCAN+U", "program": "dft", "energy_above_hull_meV_per_atom": 0, "magnetic_order": "antiferromagnetic"}, "notes_on_the_results": {"notes": ["Those differ slightly, which adds to the error of any difference between the runs, and can by itself fail a check.", "The force constants were fitted to the forces in 40 randomly displaced supercells, without the long-range forces of Born charges, which couldn't be calculated.", "The direction of the lowest principal value lies along the normal to b and c.", "The conductivity would be 38% higher without four-phonon scattering, and 1% lower in the relaxation-time approximation.", "Our own correction for the longest sound waves, which phono3py's mesh samples poorly, gives 8% of the conductivity.", "The grains' walls are taken to scatter every phonon. The conductivity in grains includes 0.57 W/(m K) of tunnelling, which was calculated again with the walls' scattering added to the modes' widths. The values by axis within one grain include tunnelling.", "Tunnelling isn't calculated again for the mean values without four-phonon scattering and with one isotope of each element, but is held at 0.57 W/(m K).", "By the fitted force constants, the lowest optical mode at Γ is 96 cm⁻¹, with 79% of its kinetic energy on O (68% on O3) and 20% on P; and the lowest mode of the waves that double the cell, at the zone-boundary point q = (1, 0, 0), is 61 cm⁻¹, moving the atoms mostly along c, with 63% of its kinetic energy on O (51% on O3 and 10% on O2), 19% on P and 18% on Co. A mode can be low because its atoms are heavy, so these shares needn't show which atom is held most loosely.", "At 600 K its phonons are strongly damped. Heat then also shifts their frequencies, which is left out, and can change the value by a third or more.", "A separate calculation of its harmonic spectrum, by frozen waves, found no imaginary mode at its own wavevectors.", "The remaining notes are on the crystal's structure and ground state.", "The crystal's relaxation moved far from the starting structure."]}, "run_times": {"this_property": ["Drawing of randomly displaced supercells: 3 s on 4 vCPUs (AMD EPYC).", "r²SCAN+U single point, 40 runs (spin-polarised): from 87 s (144 atoms, 4 k-points) to 15 min (180 atoms, 4 k-points) on 16 vCPUs, summing to 3.2 h.", "r²SCAN+U single point (108 atoms, 3 k-points, spin-polarised): 27 min on 16 vCPUs (Intel Xeon).", "r²SCAN+U single point, 3 runs (spin-polarised): from 45 min (180 atoms, 2 k-points) to 79 min (180 atoms, 6 k-points) on 32 vCPUs (Intel Xeon), summing to 3.0 h.", "r²SCAN+U single point, with its SCF unconverged, 3 runs (spin-polarised): from 24 min (144 atoms, 4 k-points) to 2.0 h (180 atoms, 6 k-points) on 16 vCPUs (Intel Xeon), summing to 2.8 h.", "PBEsol+U single point, 4 runs (36 atoms, 24 k-points, spin-polarised): 25 to 98 s each on 4 vCPUs (Intel Xeon), summing to 3.9 min.", "PBEsol+U search for the lowest filling of the orbitals, 2 runs (36 atoms, 6 k-points, spin-polarised, light settings): 5.9 to 7.5 min each on 4 vCPUs (Intel Xeon).", "PBEsol+U relaxation, 4 runs (36 atoms, spin-polarised): from 25 s (24 k-points, 2 steps) to 63 s (96 k-points, 2 steps) on 16 vCPUs (Intel Xeon), summing to 3.1 min.", "PBEsol+U single point with band energies, 2 runs (36 atoms, 96 k-points, spin-polarised): 67 s (bands at 20 k-points) and 2.2 min (bands at 67 k-points) on 16 vCPUs (Intel Xeon).", "PBEsol+U DFPT permittivity and Born charges with their ground state (36 atoms, 24 k-points, spin-polarised): 15 min on 16 vCPUs (Intel Xeon).", "phono3py and FourPhonon, phonon Boltzmann transport with three-phonon scattering and randomly sampled four-phonon processes, after a fit of force constants to given forces (18 atoms, 450 three-phonon q-points): 6.3 min on 16 vCPUs (AMD EPYC).", "Together these used 209 vCPU-hours."]}}